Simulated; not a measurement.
{"formula": "Nb", "space_group": "Im-3m", "property": "barrier to an atom's migration", "of": {"atom": "Nb", "mechanism": "vacancy", "path": "the easiest"}, "method": {"name": "r²SCAN in a supercell, on paths from nudged elastic bands in the learned potential PET-MAD", "program": "The DFT code, with UPET 0.3.1 and ASE 3.30 for the paths", "known_error": "For vacancies in eight pure metals in our tests, plain r²SCAN missed measured barriers by 0.12 eV on average."}, "notes": ["The barrier is the least energy, above the lowest form of one isolated vacancy, at which the hops that were found join into an endless path. The energy to make the vacancy, its binding to other defects, and zero-point motion are left out.", "The supercell has 54 atoms and repeats every 9.9 Å, with the crystal's lattice held. The vacancy is neutral, since the crystal is a metal.", "The potential's own values and the size corrections come from structures that the learned potential PET-MAD relaxed and DFT didn't. The potential was trained on r²SCAN.", "Each energy has its own size correction, for the strain between the defect and its periodic copies, which the potential finds in a cell of 216 atoms.", "Fixed settings of the search for hops, unless a run says otherwise: BFGS relaxes the defect's forms to 0.015 eV/Å or for 150 steps, whichever comes first. A band starts with 5 to 9 images between its ends, and has springs of 1 eV/Å² and the improved tangent. FIRE moves it to 0.3 eV/Å or for 25 steps, and then, with its top image climbing and looser limits for the others, to 0.04 eV/Å or for 80 steps. A band that passes a resting place is split there. A top image that hasn't settled is then moved on its own, by BFGS. A hop is given up if its ends relax to other places, if over 0.12 eV/Å is left on its top image, or if an atom jumps over 2.2 Å between images. In a larger cell BFGS relaxes each form and saddle to 0.01 eV/Å or for 110 steps, with a saddle kept from moving along its band. Any band still running 120 minutes into the search is stopped, and so is any relaxation at 180 minutes.", "Fixed settings of DFT's correction of a hop: it takes up to 10 quasi-Newton steps, which start from the potential's force constants and move no atom over 0.2 Å. They end once the next is predicted to change the energy by under 0.02 eV, or 0.06 after the last that is allowed, and that change is added. A saddle whose first forces reach 0.15 eV/Å (rms) is also tested by a step off it."], "caution": "Some of these results are doubtful; see the notes after them.", "structure": {"cell": {"a": 3.302}, "sites": [["Nb", "2a", 0, 0, 0]], "relaxed_in": "r²SCAN", "starting_structure": "a measured one from the Crystallography Open Database"}, "values": {"barrier_eV": 0.47, "path_crosses_the_crystal": "in all three directions", "hops_calculated_in_DFT": [{"between": "two Nb sites", "length_Å": 2.86, "direction": "along ⟨111⟩", "saddle_above_the_lowest_form_eV": 0.47}], "neighbours_of_the_moving_atom": {"at_the_limiting_saddle": "6 Nb at 2.82 Å", "nearest_other_atom_there": "Nb at 3.50 Å", "nearest_Nb_there_had_they_not_moved": "2.74 Å", "nearest_Nb_when_it_is_on_its_lattice_site": "14 at 2.86 to 3.30 Å"}, "size_correction_in_the_barrier_eV": 0.01, "by_the_learned_potential_alone": {"barrier_eV": 0.29, "energies_along_the_limiting_hop_without_size_correction_eV": [0.0, 0.09, 0.22, 0.28, 0.22, 0.1, 0.0], "limiting_hop_bows_by_Å": 0.0}}, "ground_state": {"method": "r²SCAN", "program": "dft", "energy_above_hull_meV_per_atom": 0, "magnetic_order": "none"}, "notes_on_the_results": {"notes": ["On the potential's vacancy and saddle, r²SCAN found forces of 0.13 eV/Å (rms). Relaxing them in r²SCAN moved atoms by up to 0.09 Å. That took 1 step for the vacancy and 1 step for the saddle.", "In the supercell the potential has 0.28 eV for the saddle that limits its own easiest path, and on the same structures, with no atom moved, a second potential, PET-OMat, has 0.63 eV.", "The search follows a limited number of forms and hops, and can miss a lower path. Of 2 candidate hops, 1 was followed to a saddle."]}, "run_times": {"this_property": ["The learned potential PET-MAD, relaxations and nudged elastic bands for a vacancy's hops (53 atoms, at least 1 path, minima and saddles relaxed again with 215 atoms): 41 s on 16 vCPUs (Intel Xeon).", "The learned potential PET-MAD, finite-difference Hessian to precondition DFT's steps, 2 runs (53 atoms): 48 to 53 s each on 4 vCPUs (AMD EPYC).", "r²SCAN single point, 4 runs (53 atoms, 54 k-points): 20 to 30 s each on 16 vCPUs (AMD EPYC), summing to 1.7 min.", "Together these used 45 vCPU-minutes."]}}